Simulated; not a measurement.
{"fragment": "Al(CH3)2", "formula": "AlC2H6", "face": "Ru(10-11)", "about": "Part of a network of reactions for the thermal atomic layer deposition of Ru on itself. The slab was cut from the crystal at rev-vdW-DF2's lattice (a = 2.711, c = 4.276 Å), and is 6.5 Å thick, with its lowest 50% of atoms held. In rev-vdW-DF2 its surface energy is 10% above that of the lowest face that was tried, (0001). In rev-vdW-DF2's tests of this slab with Cl, CO and an adatom, a finer k-mesh than the energies' moved an energy of adsorption by up to 0.02 eV (1.0%), a wider cell (where the site was the same) by 0.008 eV (0.4%), and more held layers by 0.09 eV (4.8%), where the percentages are of those energies' mean size.", "method": "Plane-wave PAW DFT. rev-vdW-DF2 made the structures and vibrations, from starts that learned potentials proposed, and r²SCAN+rVV10, optB88-vdW and RPBE are single points on those structures. optB88-vdW is close kin to rev-vdW-DF2, so their agreement shows little, and RPBE has no dispersion, so it binds large fragments too weakly. A star marks what is adsorbed. Each fragment is alone in its cell on a clean face, where a film that grows is crowded and rough. Energies are electronic, with no zero-point energy unless they say so. The slab is Ru56, with its lowest 28 atoms held, in a cell of 0.93 nm² by 25 Å, with a dipole correction. Its k-mesh is 2×2 shifted for structures and 3×3 for energies, which are extrapolated from a Gaussian smearing of 0.2 eV. Each energy had a search for lower electronic states. rev-vdW-DF2's also tested for a magnet, and the other methods have spin only where it found one. Free molecules and solids were relaxed in rev-vdW-DF2 too, in cells and meshes of their own, and each method has one cutoff for them and the slab. Atoms count as bonded within 1.22 times the sum of their covalent radii plus 0.1 Å, and hollows of different stacking aren't told apart. Wavenumbers are with the slab held still, so by the reduced mass the stretch of a bond to one of its atoms is too low, by up to about half where that atom is much the lighter.", "search": "The learned potential PET-MAD relaxed 112 starts, which were made by docking it at random sites. It then tried 64 changes to the lowest. Another learned potential relaxed 144 more starts. DFT relaxed 5 of the proposed structures.", "known_errors": ["Against 9 binding energies of H, O and small molecules on Ru, Rh and Ir, derived from measurements, the mean absolute error was 0.33 eV (29% of the mean size) in rev-vdW-DF2, 0.49 (43%) in r²SCAN+rVV10, 0.33 (29%) in optB88-vdW and 0.29 (25%) in RPBE. In rev-vdW-DF2, all of them were too strong. RPBE's error is mostly that of NH₃ and two alkanes, which it binds too weakly or not at all. In rev-vdW-DF2, 7 differences between them of over 0.2 eV (0.61 on average) were 25% off, and 100% had the right sign. So rev-vdW-DF2 missed our pass mark (0.2 eV and 25%, with differences under 50% off and 85% right in sign). Trends between faces are barely tested. No measured case had a halogen, a precursor or a large ligand, or was on Mo or a compound.", "In all 26 whole reactions that were checked against tabulated enthalpies (of metal halides, carbonyls and RuO₄), all four methods put the way from the gaseous precursor to the film too far uphill, by a mean 1.6 to 1.9 eV a molecule (47% to 57% of the mean size). Their spread doesn't show this error, and how it's shared among the steps is unknown.", "A random 75 early fragments were searched again, about three times as hard and from another seed. In rev-vdW-DF2 that found a state over 0.1 eV lower (3% of a mean formation energy) in 6 of them, by at most 0.8 eV. The larger ones among them had had about 50 to 65 starts on PET-MAD, where later ones have 112."], "first_starts_that_became_something_else_on_PET-MAD": {"Al(CH3)* + CH3*": 57}, "formation_energy_eV": {"reaction": "Al(solid) + 2 CH4(g) → Al(CH3)2* + H2(g)", "rev-vdW-DF2": -0.77, "r²SCAN+rVV10": -0.89, "optB88-vdW": -0.87, "RPBE": 0.08, "range": "0.97 eV, 149% of their mean size (0.12 eV without RPBE)", "signs": "differ, but only by RPBE's"}, "in_rev-vdW-DF2": {"bonded": "Al to 3 Ru; C to 1 Ru", "bonds_to_the_slab_Å": {"Al1–Ru(s)": [2.56, 2.56, 2.57], "C6–Ru(s)": [2.27]}, "own_bonds_Å": {"Al1–C2": 1.96, "C2–H3": 1.1, "C2–H4": 1.1, "C2–H5": 1.1, "Al1–C6": 2.22, "C6–H7": 1.1, "C6–H8": 1.1, "C6–H9": 1.1}, "bader_charge_e": 0.78, "bader_charges_e": {"Al1": 1.96, "C2": -0.71, "H3": 0.01, "H4": 0.01, "H5": 0.01, "C6": -0.55, "H7": 0.01, "H8": 0.05, "H9": 0.01}, "work_function_eV": {"clean": 5.2, "with_it": 4.78}, "d_band_centre_of_the_bonded_atoms_when_clean_eV": -1.38, "largest_move_of_a_slab_atom_Å": 0.13, "wavenumbers_cm-1": "56 77 80 90 127 140 167 202 268 387 476 617 638 667 667 1157 1169 1368 1369 1391 1402 2895 2929 2959 2975 3005 3017", "structure_Å": "Al1 0.00 0.00 1.84; C2 -0.83 0.00 3.61; H3 -1.93 0.01 3.51; H4 -0.54 0.89 4.19; H5 -0.54 -0.89 4.19; C6 2.15 -0.01 2.36; H7 1.95 -0.91 2.97; H8 3.24 -0.02 2.17; H9 1.97 0.89 2.96; Ru(s) -0.43 1.36 -0.30; Ru(s) -0.43 -1.37 -0.29; Ru(s) 1.88 -0.01 0.10"}, "doubts": ["Some of these results are doubtful; see the notes after them."], "notes_on_the_results": {"doubts": ["In DFT 4 of its 5 starts didn't stay whole, and the lowest of those became Al(CH3)* + CH3*, so this minimum may be a high and short-lived one, whose energy is no guide to how strongly the face binds it."]}, "run_times": ["a search for a fragment's poses with the learned potential PET-MAD (65 atoms): 665 s on 16 vCPUs (Intel Xeon).", "relaxations with a learned potential, and not DFT (65 atoms): 30 s on one shared H100.", "rev-vdW-DF2 relaxation of a slab, 6 runs (56 to 65 atoms): 27 to 595 s each on 16 vCPUs (AMD EPYC, Intel Xeon).", "rev-vdW-DF2 single point on a slab, with a search for lower electronic states, 3 runs (56 to 65 atoms): 19 to 386 s each on 16 vCPUs (AMD EPYC).", "r²SCAN+rVV10 single point on a slab, with a search for lower electronic states, 2 runs (56 to 65 atoms): 107 to 190 s each on 16 vCPUs (AMD EPYC).", "optB88-vdW single point on a slab, with a search for lower electronic states, 2 runs (56 to 65 atoms): 68 to 118 s each on 16 vCPUs (Intel Xeon).", "RPBE single point on a slab, with a search for lower electronic states, 2 runs (56 to 65 atoms): 29 to 46 s each on 16 vCPUs (AMD EPYC, Intel Xeon).", "rev-vdW-DF2 force constants of an adsorbate by finite differences in the DFT code, 2 runs (65 atoms): 402 to 504 s each on 16 vCPUs (AMD EPYC, Intel Xeon)."]}